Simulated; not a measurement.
{"material": "amorphous SiO₂/largely crystalline HfO₂ with an oxide layer of 75% Po and 25% Ga", "family": "dipole layers between amorphous silica and largely crystalline hafnia", "design": {"dopant": "Po", "codopant": "Ga", "share": 25}, "added_cations_1e14_per_cm2": {"Ga": 1.81, "Po": 5.44}, "method": "Learned potentials made this structure. NEP89 quenched the two films, and PET-MAD relaxed them, and then, with every mass set to 25 u, melted the middle of the stack at 5000 K, held it at 3200 K for 4.5 ps, cooled it to 1400 K in 9 ps and then to 100 K, and relaxed it. r²SCAN at 500 eV (PAW, Γ point, dipole correction) then relaxed it for up to 12 steps, towards 0.12 eV/Å. Atoms tagged 0 stayed where the potentials put them, and those tagged 2 moved as one body. The undoped stacks' and crystalline oxides' values were calculated beforehand in the DFT code, with the same PAW files. A threshold shift is the vacuum step of a blank, which is the same stack with a layer of HfO₂, less this stack's.", "check_against_measurements": "This method missed its check: for six elements, differences between mean shifts were 0.32 V off, where 0.25 was allowed and predicting no change gives 0.44. That supports a large change's direction, and not its size. The other quantities are unchecked. No measured shift was compared for Ga. No measured shift was compared for Po.", "limits": "There is no silicon channel, gate metal or fixed charge, and the layer was put at the interface by hand. The potentials have no explicit long-range electrostatics. PET-MAD's energies favour large dipoles more than r²SCAN's do, so it probably exaggerates differences between layers. The slab's free faces can set its gap. The melt's height is fixed by an assumed volume for each oxide, which the added thickness mostly repeats.", "note": "This is one small glass. Its step scatters from glass to glass by 0.6 to 1.2 V, depending on the layer, so only the mean of many is a prediction. A state's shares are as the DFT code divides it among the atoms, and another division would give other shares.", "zero_of_the_shifts": "The blank only adds HfO₂ to HfO₂, which should shift nothing, yet its vacuum step lies 0.26 ± 0.05 V from that of the stack with no layer, for an unknown cause. So the zero of these shifts is unsure by about that much, and those from the blank were mostly more negative than the measured ones.", "threshold_shift_of_all_cells_V": {"mean": -0.705, "standard_error": 0.066, "cells": 123, "mean_from_the_stack_with_no_layer": -0.446}, "r2SCAN": {"vacuum_step_hafnia_less_silica_eV": -0.162, "slab_gap_eV": 2.702, "highest_filled_state_shares": {"O": 0.83, "Si": 0.0, "Hf": 0.04, "Po": 0.12, "Ga": 0.0}, "lowest_empty_state_shares": {"O": 0.45, "Si": 0.04, "Hf": 0.01, "Po": 0.5, "Ga": 0.0}, "threshold_shift_V": -0.804, "largest_force_left_eV_per_angstrom": 0.086, "dopants": {"Ga": {"effective_coordination_number": 4.42, "oxygen_bond_angstrom": 1.89, "share_of_its_oxygens_on_Si": 0.44, "share_of_its_oxygens_on_Hf": 0.33}, "Po": {"effective_coordination_number": 4.14, "oxygen_bond_angstrom": 2.113, "share_of_its_oxygens_on_Si": 0.41, "share_of_its_oxygens_on_Hf": 0.55}}, "Si_O_Si_bridges": 40, "oxygens_on_one_Si": 17, "O_O_bonds": 0}, "HSE06_on_that_structure": {"vacuum_step_hafnia_less_silica_eV": -0.2, "slab_gap_eV": 3.496}, "structure_from_the_learned_potentials": {"cell_angstrom": [10.5, 10.5, 29.0], "elements": "O Si Si Si O O O Si O O O O O O O Si O O Si Si O O Si O O Si O O Si O Si O Si O Si O O O Si O O O O O Si Si O O O Si O O O O Si O O Si O O O O O Si O Si O Si Si Si O O O O Hf O O O Hf Hf O Hf O Hf Hf O O Hf O O O O Hf O O O O Hf Hf O O O Hf O O Hf O O O O Hf O Hf Hf O O Hf Hf Hf O O O O O O O O O Hf O O Hf Hf Hf Hf O O O O Hf O O O O O O O O O Po Po Po O O Ga O O O Po Po O Po O O O O Ga", "tags": "00010101100101010011101101110001011110000001000010010101011110101100010112121211111222221212111212222222112122211212121121221211112122121122211111111111111111111111111", "positions_angstrom": [[7.743, 0.365, 5.447], [9.655, 6.299, 8.066], [7.18, 1.645, 6.322], [8.436, 6.024, 10.854], [1.966, 5.513, 5.649], [2.44, 3.568, 9.501], [10.245, 7.582, 7.281], [1.35, 9.221, 10.111], [4.362, 1.118, 11.828], [6.762, 8.245, 5.253], [7.498, 1.3, 7.9], [8.856, 1.646, 11.1], [8.402, 5.485, 7.415], [6.915, 6.281, 11.328], [0.429, 5.288, 7.987], [0.405, 4.34, 13.5], [3.124, 0.401, 6.674], [3.268, 7.054, 7.411], [6.211, 5.871, 12.743], [2.479, 4.286, 18.323], [10.371, 9.955, 10.238], [9.973, 4.476, 5.696], [9.504, 3.135, 10.979], [5.457, 5.267, 15.553], [5.882, 6.712, 7.24], [0.343, 7.266, 12.204], [7.619, 10.17, 9.934], [1.934, 3.917, 13.927], [1.796, 0.036, 7.543], [5.55, 1.588, 6.123], [4.544, 6.226, 7.998], [9.309, 6.841, 11.938], [3.195, 3.532, 8.09], [9.021, 6.683, 9.49], [2.774, 0.773, 11.885], [5.325, 10.027, 14.393], [6.044, 5.776, 18.271], [1.057, 1.199, 8.438], [6.973, 10.341, 8.449], [4.412, 6.795, 5.113], [4.245, 4.676, 7.616], [9.366, 8.758, 5.261], [4.045, 2.17, 8.199], [2.321, 0.802, 13.422], [7.913, 9.271, 5.842], [8.308, 4.665, 6.018], [7.144, 5.593, 5.214], [2.264, 9.379, 8.589], [10.397, 3.057, 9.647], [2.872, 6.86, 5.834], [5.365, 10.351, 8.091], [4.722, 6.493, 9.58], [7.734, 9.245, 7.49], [6.793, 6.823, 13.943], [6.051, 6.814, 5.628], [1.794, 1.675, 10.984], [7.751, 3.126, 5.992], [8.934, 0.018, 10.894], [2.004, 3.982, 16.644], [7.545, 6.918, 16.446], [4.608, 6.264, 12.537], [1.903, 3.441, 7.078], [1.13, 7.674, 10.724], [0.908, 4.65, 6.555], [2.479, 9.796, 11.18], [6.253, 6.716, 15.483], [0.64, 10.018, 6.572], [0.274, 8.526, 6.081], [4.538, 0.976, 7.241], [1.331, 2.354, 9.597], [1.712, 7.989, 5.443], [8.652, 9.88, 12.359], [8.438, 5.149, 18.828], [2.105, 5.729, 22.066], [9.9, 2.128, 19.756], [10.078, 2.234, 21.859], [3.586, 5.462, 17.7], [2.106, 9.23, 22.068], [4.462, 2.348, 19.78], [4.709, 5.848, 19.75], [9.966, 0.948, 14.455], [10.121, 5.749, 19.755], [9.812, 7.105, 17.918], [3.571, 9.228, 23.466], [6.236, 0.486, 22.364], [7.351, 2.237, 22.066], [4.823, 5.735, 21.882], [6.236, 7.483, 22.364], [3.392, 0.657, 16.132], [4.866, 0.482, 23.838], [5.028, 7.706, 15.825], [7.682, 3.986, 23.883], [9.723, 9.093, 19.74], [5.894, 3.987, 20.202], [0.31, 3.895, 20.278], [7.348, 9.235, 22.069], [8.764, 7.343, 20.228], [3.571, 2.228, 23.466], [8.828, 2.234, 23.447], [10.12, 7.484, 23.813], [7.68, 0.486, 23.882], [10.076, 5.733, 21.859], [3.57, 5.729, 23.464], [4.823, 9.234, 21.883], [8.022, 0.984, 16.726], [4.614, 9.598, 16.303], [2.423, 7.478, 23.882], [5.663, 2.239, 18.215], [2.423, 3.979, 23.882], [4.866, 7.48, 23.839], [0.991, 0.479, 22.347], [1.319, 5.45, 18.622], [1.887, 7.532, 18.342], [0.991, 3.979, 22.344], [5.704, 9.82, 17.923], [2.423, 0.478, 23.887], [6.923, 3.89, 18.164], [8.828, 5.733, 23.446], [8.614, 2.141, 15.284], [0.702, 9.217, 18.31], [10.122, 3.98, 23.815], [9.832, 3.99, 14.658], [10.119, 0.483, 23.814], [4.866, 3.982, 23.84], [7.301, 3.611, 16.183], [4.824, 2.236, 21.883], [5.959, 0.452, 20.245], [8.794, 0.389, 20.003], [4.64, 9.276, 19.645], [6.034, 7.598, 20.102], [2.106, 2.227, 22.068], [7.583, 7.129, 18.594], [0.99, 7.48, 22.344], [8.827, 9.233, 23.446], [7.314, 0.576, 18.539], [7.35, 5.734, 22.067], [3.467, 7.466, 19.75], [8.129, 2.54, 18.984], [7.681, 7.483, 23.881], [6.236, 3.984, 22.365], [10.076, 9.233, 21.859], [6.928, 1.915, 14.151], [0.829, 0.568, 20.175], [4.085, 3.234, 15.094], [3.336, 8.947, 17.793], [3.488, 0.455, 19.761], [0.794, 7.492, 20.192], [2.742, 2.611, 18.54], [1.54, 7.054, 16.318], [3.222, 5.301, 15.569], [2.263, 2.066, 15.081], [4.084, 7.664, 11.169], [0.813, 5.915, 13.029], [0.552, 8.556, 13.113], [9.852, 9.742, 13.86], [10.475, 3.478, 12.205], [0.179, 1.837, 17.934], [9.52, 8.807, 15.431], [1.818, 0.6, 18.284], [6.067, 0.27, 12.745], [5.552, 8.925, 11.561], [9.931, 6.916, 15.884], [8.084, 9.11, 18.476], [8.523, 4.402, 10.8], [3.363, 4.322, 19.833], [6.315, 4.331, 13.111], [5.999, 3.532, 14.746]]}, "structure_after_r2SCAN": {"cell_angstrom": [10.5, 10.5, 29.0], "elements": "O Si Si Si O O O Si O O O O O O O Si O O Si Si O O Si O O Si O O Si O Si O Si O Si O O O Si O O O O O Si Si O O O Si O O O O Si O O Si O O O O O Si O Si O Si Si Si O O O O Hf O O O Hf Hf O Hf O Hf Hf O O Hf O O O O Hf O O O O Hf Hf O O O Hf O O Hf O O O O Hf O Hf Hf O O Hf Hf Hf O O O O O O O O O Hf O O Hf Hf Hf Hf O O O O Hf O O O O O O O O O Po Po Po O O Ga O O O Po Po O Po O O O O Ga", "tags": "00010101100101010011101101110001011110000001000010010101011110101100010112121211111222221212111212222222112122211212121121221211112122121122211111111111111111111111111", "positions_angstrom": [[7.743, 0.365, 5.447], [9.655, 6.299, 8.066], [7.18, 1.645, 6.322], [8.411, 5.983, 10.773], [1.966, 5.513, 5.649], [2.437, 3.573, 9.5], [10.245, 7.582, 7.281], [1.339, 9.195, 10.075], [4.388, 1.088, 11.7], [6.762, 8.245, 5.253], [7.498, 1.3, 7.9], [8.843, 1.627, 11.008], [8.402, 5.485, 7.415], [6.89, 6.262, 11.202], [0.429, 5.288, 7.987], [0.464, 4.288, 13.372], [3.124, 0.401, 6.674], [3.268, 7.054, 7.411], [6.206, 5.784, 12.606], [2.495, 4.143, 18.062], [10.365, 9.931, 10.183], [9.973, 4.476, 5.696], [9.45, 3.128, 10.855], [5.468, 5.169, 15.33], [5.882, 6.712, 7.24], [0.356, 7.19, 12.106], [7.602, 10.146, 9.928], [1.982, 3.784, 13.673], [1.796, 0.036, 7.543], [5.55, 1.588, 6.123], [4.544, 6.226, 7.998], [9.331, 6.683, 11.9], [3.195, 3.532, 8.09], [9.015, 6.725, 9.464], [2.807, 0.74, 11.806], [5.322, 10.004, 14.227], [6.04, 5.639, 18.021], [1.057, 1.199, 8.438], [6.973, 10.341, 8.449], [4.412, 6.795, 5.113], [4.245, 4.676, 7.616], [9.366, 8.758, 5.261], [4.045, 2.17, 8.199], [2.396, 0.703, 13.345], [7.913, 9.271, 5.842], [8.308, 4.665, 6.018], [7.144, 5.593, 5.214], [2.264, 9.379, 8.589], [10.392, 3.05, 9.561], [2.872, 6.86, 5.834], [5.365, 10.351, 8.091], [4.688, 6.49, 9.572], [7.734, 9.245, 7.49], [6.828, 6.74, 13.773], [6.051, 6.814, 5.628], [1.782, 1.658, 10.962], [7.751, 3.126, 5.992], [8.944, -0.003, 10.845], [2.003, 3.918, 16.372], [7.533, 6.861, 16.24], [4.599, 6.178, 12.474], [1.903, 3.441, 7.078], [1.111, 7.628, 10.625], [0.908, 4.65, 6.555], [2.473, 9.758, 11.126], [6.243, 6.624, 15.295], [0.64, 10.018, 6.572], [0.274, 8.526, 6.081], [4.538, 0.976, 7.241], [1.329, 2.355, 9.586], [1.712, 7.989, 5.443], [8.663, 9.862, 12.303], [8.439, 5.021, 18.575], [2.103, 5.578, 21.793], [9.936, 1.977, 19.472], [10.076, 2.083, 21.586], [3.6, 5.344, 17.439], [2.104, 9.079, 21.796], [4.458, 2.194, 19.503], [4.696, 5.705, 19.496], [10.06, 0.946, 14.259], [10.127, 5.595, 19.496], [9.85, 6.939, 17.657], [3.569, 9.077, 23.193], [6.234, 0.334, 22.092], [7.349, 2.086, 21.794], [4.821, 5.584, 21.609], [6.234, 7.332, 22.092], [3.296, 0.502, 15.97], [4.864, 0.331, 23.566], [4.962, 7.577, 15.563], [7.68, 3.834, 23.61], [9.739, 8.959, 19.487], [5.9, 3.832, 19.915], [0.326, 3.74, 19.985], [7.346, 9.084, 21.797], [8.781, 7.208, 19.97], [3.569, 2.077, 23.194], [8.826, 2.083, 23.174], [10.118, 7.333, 23.541], [7.678, 0.336, 23.609], [10.074, 5.582, 21.586], [3.568, 5.578, 23.191], [4.821, 9.083, 21.61], [8.029, 0.817, 16.443], [4.575, 9.476, 16.089], [2.421, 7.327, 23.61], [5.675, 2.08, 17.949], [2.421, 3.828, 23.609], [4.864, 7.329, 23.567], [0.989, 0.328, 22.074], [1.34, 5.313, 18.372], [1.885, 7.383, 18.093], [0.989, 3.828, 22.072], [5.705, 9.669, 17.664], [2.421, 0.327, 23.614], [6.928, 3.752, 17.971], [8.826, 5.582, 23.174], [8.649, 2.063, 15.138], [0.706, 9.067, 18.026], [10.12, 3.829, 23.542], [9.938, 3.964, 14.574], [10.117, 0.332, 23.542], [4.864, 3.831, 23.568], [7.326, 3.507, 15.961], [4.822, 2.084, 21.611], [5.977, 0.295, 19.965], [8.804, 0.255, 19.731], [4.64, 9.139, 19.413], [6.029, 7.462, 19.841], [2.104, 2.076, 21.796], [7.569, 7.003, 18.379], [0.988, 7.329, 22.072], [8.825, 9.082, 23.174], [7.328, 0.421, 18.295], [7.348, 5.583, 21.795], [3.465, 7.317, 19.493], [8.167, 2.388, 18.69], [7.679, 7.332, 23.608], [6.234, 3.833, 22.092], [10.074, 9.082, 21.586], [6.975, 1.826, 13.921], [0.82, 0.397, 19.92], [4.119, 3.11, 14.913], [3.315, 8.819, 17.561], [3.493, 0.315, 19.51], [0.8, 7.352, 19.913], [2.796, 2.473, 18.176], [1.557, 6.898, 16.032], [3.242, 5.215, 15.349], [2.27, 2.013, 14.952], [4.047, 7.597, 11.162], [0.899, 5.878, 12.945], [0.549, 8.498, 12.985], [9.899, 9.708, 13.774], [10.39, 3.53, 12.075], [0.21, 1.692, 17.637], [9.587, 8.75, 15.309], [1.83, 0.41, 18.036], [6.089, 0.245, 12.609], [5.492, 8.86, 11.465], [9.946, 6.833, 15.659], [8.103, 8.964, 18.218], [8.45, 4.366, 10.604], [3.364, 4.161, 19.574], [6.346, 4.234, 12.917], [6.013, 3.434, 14.558]]}, "run_times": ["melt and quench of 2 cells with the learned potential PET-MAD, 64 runs (167 atoms): 2,151 to 11,276 s each on 4 vCPUs (AMD EPYC, Intel Xeon).", "r²SCAN relaxation, 127 runs (167 atoms): 520 to 3,984 s each on 16 vCPUs (AMD EPYC, Intel Xeon).", "HSE06 single point, 4 runs (167 atoms): 663 to 1,108 s each on 16 vCPUs (AMD EPYC, Intel Xeon)."]}